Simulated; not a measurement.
{"formula": "TiSe2", "space_group": "P-3m1", "property": "a first look at the phonon spectrum and its stability", "method": {"name": "harmonic phonons in a learned potential, starting from the crystal as relaxed in r²SCAN+rVV10", "program": "the learned potential PET-OMat", "settings": {"potential": "PET-OMat"}, "run_in": "PET-OMat", "by_quantity": ["highest phonon at Γ without LO–TO splitting: PET-OMat, harmonic, on a structure that the potential relaxed and DFT didn't"], "in_general": "The potential, and not DFT, relaxes the crystal. Force constants come from moving each atom in a supercell. A potential has no electric fields or spins, so the LO–TO splitting is missing. In PET-MAD, 14 of 217 non-magnetic crystals known at room temperature have imaginary modes, and nine in ten of the stable ones' entropies lie within 8% of measured ones (CRC Handbook; Robie and Hemingway, 1995). The potential gives the forces, and no DFT is run. Our own scripts relax the crystal, and find the force constants and frequencies at the calculated wavevectors. phonopy interpolates, and the scripts sum over its modes.", "caveats": ["PET-OMat learned no dispersion forces, so the low modes that move whole layers, chains or molecules are unsure."]}, "notes": ["Dispersion: every mode's frequency in cm⁻¹ along three lines from Γ, in the reciprocal axes of the conventional cell, up to the wave that doubles the primitive cell. A point with * is interpolated."], "caution": "Some of these results are doubtful; see the notes after them.", "values": {"has_no_imaginary_phonon_by_a_learned_potential": false, "lowest_optical_phonon_at_Γ_(negative_if_imaginary)_by_a_learned_potential_in_cm⁻¹": 59, "highest_phonon_at_Γ_without_the_LO_shift_by_a_learned_potential_in_cm⁻¹": 301, "lowest_phonon_among_the_waves_that_double_the_cell_(negative_if_imaginary)_by_a_learned_potential_in_cm⁻¹": -25, "most_imaginary_phonon_(negative_or_0_if_there_is_none)_by_a_learned_potential_in_cm⁻¹": -25, "top_of_the_phonon_spectrum_by_a_learned_potential_in_cm⁻¹": 309, "mean_phonon_frequency_by_a_learned_potential_in_cm⁻¹": null, "ratio_of_the_lowest_phonon_gap's_upper_edge_to_its_lower_(1_if_there_is_no_gap)_by_a_learned_potential": null, "zero-point_energy_by_a_learned_potential_in_meV_per_atom": null, "vibrational_entropy_at_298_K_by_a_learned_potential_in_J/(K·mol_of_atoms)": null, "harmonic_heat_capacity_at_298_K_by_a_learned_potential_in_J/(K·mol_of_atoms)": null}, "structure": {"cell": {"a": 3.543, "c": 6.083}, "sites": [["Ti", "1a", 0, 0, 0], ["Se", "2d", "1/3", "2/3", 0.2501]], "relaxed_in": "r²SCAN+rVV10", "starting_structure": "a measured one from the Crystallography Open Database"}, "notes_on_the_results": {"notes": ["Harmonic phonons in the learned potential PET-OMat, which learned PBE, from moving each atom in a supercell at least 18 Å across. The potential itself relaxed the crystal, to 24.00 Å³ per atom (9% more than in r²SCAN+rVV10, with c 10% longer), and every value here is for that structure, which DFT didn't relax. PET-OMat learned no dispersion forces, so the low modes that move whole layers, chains or molecules are unsure.", "Structure as PET-OMat, and not DFT, relaxed it: {\"group\": \"P-3m1\", \"cell\": {\"a\": 3.531, \"c\": 6.67}, \"sites\": [[\"Ti\", \"1a\", 0, 0, 0], [\"Se\", \"2d\", \"1/3\", \"2/3\", 0.2336]]} Neighbours: Ti has 6 Se at 2.57 Å [TiSe₆ octahedron, angles 87 to 93°]. Se has 3 Ti at 2.57 Å. The shortest Ti–Ti distance is 3.53 Å.", "Stability: there are imaginary modes at 2 of the 14 wavevectors that were calculated. The lowest mode is 25i cm⁻¹ at M. It has 75% of its kinetic energy on Ti and 25% on Se, and moves the atoms mostly perpendicular to c. Ti moves furthest. So in this potential the crystal would distort at 0 K. A potential can invent such a mode, and only DFT can settle it.", "At Γ the optical modes are at 59 (×2), 133 (×2), 193 and 301 cm⁻¹. The whole spectrum's top is 309 cm⁻¹.", "On the zone's boundary, where a wave doubles the cell, the lowest mode at each point is 25i cm⁻¹ at M, 23i cm⁻¹ at L and 21 cm⁻¹ at A.", "The following don't count as values, since they need every mode to be real. With every imaginary mode, which is 0.1% of all, taken as a real one of the same size, the sums over the zone give a mean frequency of 151 cm⁻¹, a zero-point energy of 28.1 meV per atom, and at 298 K an entropy of 36.7 and a heat capacity of 23.7 J/(K·mol of atoms).", "Along (ζ, 0, 0), ζ = 0: 0 (×3), 59 (×2), 133 (×2), 193, 301; ζ = 1/8*: 21, 29, 54, 71, 134, 140, 159, 208, 293; ζ = 1/4*: 46, 50, 81, 108, 139, 150, 179, 244, 281; ζ = 3/8*: 26, 78, 99, 139, 139, 160, 182, 209, 290; ζ = 1/2: 25i, 92, 109, 136, 143, 161, 185, 193, 295.", "Along (ζ, ζ, 0), ζ = 0: as above; ζ = 1/6: 59, 71, 120, 132, 133, 154, 175, 258, 265; ζ = 1/4*: 85, 115, 133, 145, 152, 177, 184, 236, 273; ζ = 1/3: 90, 135 (×2), 152 (×2), 179, 190, 255 (×2); ζ = 1/2: 25i, 92, 109, 136, 143, 161, 185, 193, 295.", "Along (0, 0, ζ), ζ = 0: as above; ζ = 1/8*: 8, 22 (×2), 60 (×2), 131 (×2), 192, 302; ζ = 1/4*: 15, 33 (×2), 61 (×2), 127 (×2), 191, 305; ζ = 3/8*: 20, 29 (×2), 59 (×2), 130 (×2), 189, 308; ζ = 1/2: 21 (×3), 58 (×2), 132 (×2), 189, 309."], "on_the_method": {"caveats": ["Stability: there are imaginary modes at 2 of the 14 wavevectors that were calculated.", "The following don't count as values, since they need every mode to be real. With every imaginary mode, which is 0.1% of all, taken as a real one of the same size, the sums over the zone give a mean frequency of 151 cm⁻¹, a zero-point energy of 28.1 meV per atom, and at 298 K an entropy of 36.7 and a heat capacity of 23.7 J/(K·mol of atoms)."]}}, "run_times": {"this_calculation": ["The learned potential PET-OMat, relaxation, and finite-displacement phonons in a supercell (216 atoms, 18 displacements): 24 s on 4 vCPUs (AMD EPYC).", "phonopy, phonon spectrum and thermal properties from given force constants (3 atoms): 1 s on 4 vCPUs (Intel Xeon).", "phonopy, phonon dispersion from given force constants (3 atoms): 1 s on 4 vCPUs (Intel Xeon).", "Together these used 1.7 vCPU-minutes."]}}